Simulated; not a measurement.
{"formula": "Cs8OCl3F3", "space_group": "R-3m", "property": "orbital make-up of the electronic states", "method": {"name": "r²SCAN+rVV10, with Löwdin's projections of the states", "program": "our DFT code", "known_error": "In our tests on 61 crystals, our DFT code and VASP agreed within 0.05 eV on a centre and 1 point on a share nine times in ten, but another choice of orbitals often changes a share by 10 to 60% of itself, and typically moves a centre by 0.1 eV, or by 0.3 for an early metal's d and 0.7 for a metal's p."}, "notes": ["Our DFT code projects the states on free atoms' orbitals, made orthogonal by Löwdin's method, and our own script averages over energy, so counts and shares are approximate.", "A shell's centre is the mean energy of the middle 80% of its filled states, over all its element's atoms, and its marks are the means around their 10% and 90% points. Its count includes its share of the bonds, so a formally empty shell has one too.", "What a shell has below the lowest energy that is counted, as in the 2s bands of N, O and F, is left out, so its count can be short.", "Energies are from the valence-band top, and states are counted down to −12 eV, or −17 for Cs 5p. A shell may have gaps between its marks, so its centre is a mean and needn't be a level. Weight in a distant band can pull a mark far out, and the centre too.", "The shares of the highest filled and the lowest empty state are means over any states that are degenerate with them. Those within 0.3 eV can differ, since a flatter band nearby can outweigh that state.", "The empty d shell of Cs isn't projected on, so the other atoms' shares take in part of that weight.", "These states are calculated without spin–orbit coupling, which would split Cs 5p.", "The remaining notes are on the crystal's structure and ground state.", "The gap in r²SCAN+rVV10 is typically 20 to 30% too narrow, by our tests."], "caution": "Some of these results are doubtful; see the notes after them.", "structure": {"cell": {"a": 8.695, "c": 23.667}, "sites": [["Cs", "6c", 0, 0, 0.2641], ["Cs", "18h", 0.1592, 0.8408, 0.0663], ["O", "3a", 0, 0, 0], ["Cl", "9d", 0.5, 0, 0.5], ["F", "9e", 0.5, 0, 0]], "relaxed_in": "r²SCAN+rVV10", "starting_structure": "a calculated one from the Alexandria database"}, "values": {"filled_shells": {"Cs 5p": {"electrons_per_atom": 5.9, "centre_eV": -8.45, "lower_mark_eV": -9.0, "upper_mark_eV": -8.1}, "O 2p": {"electrons_per_atom": 5.4, "centre_eV": -0.06, "lower_mark_eV": -0.4, "upper_mark_eV": 0.0}, "Cl 3p": {"electrons_per_atom": 5.8, "centre_eV": -2.89, "lower_mark_eV": -3.3, "upper_mark_eV": -2.7}, "F 2p": {"electrons_per_atom": 5.9, "centre_eV": -3.64, "lower_mark_eV": -4.0, "upper_mark_eV": -3.4}}, "shares_within_0.3_eV_of_the_valence_band_top_percent": {"O 2p": 87, "the rest": 12}, "shares_within_0.3_eV_of_the_conduction_band_bottom_percent": {"O 2p": 2, "Cl 3p": 1, "the rest": 97}, "shares_of_the_highest_filled_state_percent": {"O 2p": 89, "the rest": 11}, "shares_of_the_lowest_empty_state_percent": {"the rest": 100}}, "ground_state": {"method": "r²SCAN+rVV10", "program": "our DFT code", "energy_above_hull_meV_per_atom": 38, "magnetic_order": "none"}, "notes_on_the_results": {"notes": ["The highest energy at which Cs 5p holds most of the states is −8.03 eV, and the next band begins 4.20 eV above that.", "The rest of the states lies in shells that aren't named, such as most elements' outer s, or in no orbital, as between the atoms. At the conduction-band bottom it is so large that the named shells are a poor description. Most metals' empty p shells aren't projected on, so their neighbours' counts and shares take in part of that weight."]}, "run_times": {"this_property": ["Our DFT code, r²SCAN+rVV10 single point with density of states (15 atoms, 4×4×4 k-mesh, 8×8×8 k-mesh for the density of states): 48 s on 16 vCPUs (Intel Xeon)."]}}